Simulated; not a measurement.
{"film": "amorphous In–Ga–Zn oxide (In:Ga:Zn = 10:1:1)", "defect": "one added H", "method": "Plane-wave PAW DFT in VASP 6.6.1, with the potentials In_d, Ga_d_GW, Zn, O and H, at 450 eV, in a periodic amorphous cell of about 72 metal atoms, made self-consistent at the one k-point (¼, ¼, ¼). Each run begins with a rough one in PBEsol, which in a charged cell gives a BRMIX warning, as it starts from neutral atoms. Every run is a single point at a structure that r²SCAN relaxed in our DFT code, in a cell that a learned potential had quenched. A defect's structure is a minimum from a search about one site. It needn't be the lowest there, nor its charge the stable one. The cell has one defect for about 100 O, and a uniform background cancels any charge. Its O are matched to the perfect film's by the least movement, which also names any vacant site, and a distance from the defect is from the nearest of that site and its H. r²SCAN and LAK are meta-GGAs, and HSE06 is a screened hybrid. A shift is a core electron's binding energy, as XPS sees it, less its element's mean in the perfect cell. An initial-state shift has no hole, and is that of the depth of r²SCAN's 1s level, for the metals too. A shift with the hole comes from the cost in total energy of taking an electron from one atom's O 1s, In 3d, Ga 2p or Zn 2p shell and out of the cell, while the valence electrons relax, without spin, and the atoms and the other core electrons are held. That cost less the 1s level's depth is set against its mean over eight O, or two atoms of that metal, drawn at random from the perfect cell, and the difference is added to the initial-state shift. A defect's cell is aligned with the perfect one on the levels of the half of the atoms that lie furthest from the defect. The atoms described are any hydroxyl's O, the nearest metal to any H on metal and, where electrons are trapped, the nearby metal or pair of metals whose spheres gain most s electrons in r²SCAN. Beside an H, those must also match the metals that hold the electrons in our DFT code. If that leaves no O or no metal, the most changed one is added, which is that within 4 Å whose 1s level the defect moves most, up or down. In, Ga and Zn count as bonded to O within 2.65, 2.35 and 2.5 Å, and to H within 2.45, 2.2 and 2.25, and H to O within 1.3.", "film's_making": "The film is modelled by 7 cubic, periodic and stoichiometric cells of 177 atoms, with no surface and no hydrogen of their own. A learned potential cooled each from a melt, at 30 K/ps from 1,900 to 700 K, at no pressure. Most compositions were cooled more slowly, but those like this one then tend to crystallise. 1 more of this film's cells was dropped for beginning to crystallise. r²SCAN relaxed the cells to zero pressure, though a cube keeps a shear stress of about 1 GPa, and aged them: it put a vacancy (neutral, and +2) or a proton at each O, or a hydride beside each metal atom, relaxed, undid that and relaxed again, and kept any form that was over 0.04 eV lower with no O–O or metal–metal bond. A wider search can still find lower ones. A sputtered or ALD film isn't made so, and its structure may differ.", "known_errors": "An initial-state shift can have the wrong sign beside a defect: in our first 450 or so defects, r²SCAN's hole added 0.4 to 1.0 eV at a hydroxyl, and took 0.3 to 1.0 eV from a metal with trapped electrons, 0.2 ± 0.1 from a hydride's metal and 0.1 ± 0.2 from an O beside a vacancy. Beside a charged defect that was alone, with no free carriers, the shifts would be roughly 0.2 eV higher for each positive charge and lower for each negative one, which can be 100% of them, and that isn't added. The few drawn atoms leave the zero of the shifts with a hole unsure by about 0.04 eV, or 8% of a shift of 0.5 eV. In five defects' cells, a cutoff of 600 eV or four k-points moved r²SCAN's shifts by at most 0.01 eV, or 2% of their mean size. Between gases, such shifts were within about 5% of those of PySCF with all electrons, though each metal had only two or three gases. No larger cell was tried, and no second code has repeated a film.", "lab_check": "Against hydroxyls' measured O 1s shifts in eight crystalline hydroxides and oxyhydroxides, r²SCAN's were 14% (0.16 eV) off on average, mostly too small, which passes our bar of 25%. LAK's and HSE06's were 12% off. In amorphous InGaZnO₄, ZnGa₂O₄ and ZnAl₂O₄, seven separations of O 1s from a metal's line, less the same in that metal's own oxide, were 92% (0.23 eV) off in r²SCAN, which misses that bar, though the sources themselves scatter by 0.1 to 0.3 eV. The shifts of metal–metal bonds in GaSe and InSe had the right sign and were 33% too small, but are too few for a test. No shift at a vacancy or a hydride was checked.", "series": "XPS shifts: added H atoms in amorphous In–Ga–Zn oxide (In:Ga:Zn = 10:1:1)", "cell": {"name": "cell 6, site 133", "atoms_with_no_defect": "In60 Ga6 Zn6 O105", "side_Å": 13.31, "film's_density_g/cm³": 6.57}, "charge": "−1", "hydrogen_is": "H on metal", "atoms_within_4_Å_of_the_defect_or_described_below,_by_their_numbers_in_this_cell,_xyz_in_Å": "H 177: 0.00 0.00 0.00; In 36: 1.49 0.11 1.01; O 169: -1.64 -1.39 1.29; In 20: -2.58 0.23 0.42; O 133: 1.47 2.23 0.40; O 114: -2.00 1.55 -1.13; O 81: 2.68 0.07 -0.96; O 102: -1.19 -1.60 -2.09; In 25: -0.56 2.87 -0.02; In 34: -1.02 0.35 -2.82; In 15: -0.08 -2.95 0.79; O 171: 1.37 -1.99 1.91; O 140: -1.66 2.07 1.62; O 101: 0.87 0.38 3.10; In 2: 2.11 1.93 -1.84; O 106: 0.99 -3.10 -1.04; O 98: 0.95 0.90 -3.27; O 103: 3.51 -0.09 1.79; O 130: 0.43 3.49 -1.78; O 166: -3.71 -1.26 -0.62", "about_this_form": ["This form is a minimum in r²SCAN, but not in HSE06. Relaxing it in HSE06 in our DFT code led to another structure, with a move of 0.6 Å and a formation energy about 0.1 eV lower. All values here, HSE06's included, are at r²SCAN's structure.", "This form came from a search for H on metal, which usually isn't the lowest at this charge: in r²SCAN a hydroxyl beside a metal–metal bond is often lower."], "atoms": [{"line": "O 1s of atom 114", "is": "the most changed O within 4 Å", "neighbours_(and_how_many_O_each_metal_has)": "In at 2.12 Å (5 O), Ga at 2.12 Å (5 O), In at 2.24 Å (5 O), In at 2.29 Å (6 O)", "from_the_defect_Å": 2.77, "in_the_perfect_film": "In at 2.06 Å (5 O), In at 2.11 Å (5 O), In at 2.12 Å (6 O)", "moved_from_there_Å": 0.69, "initial-state_shift_in_r²SCAN_eV": 0.44, "of_which_the_change_from_the_perfect_film_eV": 0.6, "shift_with_the_hole_eV": {"r²SCAN": 0.25, "LAK": 0.24, "HSE06": 0.25}}, {"line": "In 3d of atom 36", "is": "the nearest metal to an H on metal", "neighbours": "O at 2.17, 2.20, 2.21, 2.29 and 2.31 Å; H at 1.81 Å; nearest metal In at 3.36 Å", "from_the_defect_Å": 1.81, "in_the_perfect_film": "O at 2.09, 2.13, 2.15, 2.17 and 2.20 Å; nearest metal In at 3.32 Å", "moved_from_there_Å": 0.24, "initial-state_shift_in_r²SCAN_eV": -0.25, "of_which_the_change_from_the_perfect_film_eV": -0.44, "shift_with_the_hole_eV": {"r²SCAN": -0.38, "LAK": -0.42, "HSE06": -0.43}}], "other_atoms_within_4_Å": {"columns": "the atom (and its neighbours), its distance from the defect in Å, its initial-state shift in r²SCAN, and the change in that from the perfect film, in eV", "rows": ["O 169 (In2Ga) 2.51 -0.43 0.00", "In 20 (5 O) 2.62 -0.15 0.15", "O 133 (In4) 2.70 -0.11 -0.14", "O 81 (In4) 2.85 -0.22 -0.35", "O 102 (In3) 2.89 -0.52 0.08", "In 25 (5 O) 2.92 0.36 0.37", "In 34 (6 O) 3.01 0.09 0.36", "In 15 (6 O) 3.06 -0.23 0.01", "O 171 (In4) 3.08 -0.19 -0.27", "O 140 (In4) 3.11 0.08 0.14", "O 101 (In3) 3.25 -0.33 -0.21", "In 2 (5 O, was 6 O) 3.40 0.33 -0.07", "O 106 (In2Zn) 3.41 -0.87 -0.10", "O 98 (In3) 3.52 -0.20 0.13", "O 103 (In3Zn) 3.94 0.07 -0.22", "O 130 (In4) 3.94 0.07 -0.03", "O 166 (In4) 3.97 -0.44 -0.04"]}, "initial-state_shifts_in_r²SCAN_of_the_cell's_105_O": {"mean_change_from_the_perfect_film_of_the_13_within_4_Å_eV": -0.03, "greatest_eV": {"here": 0.76, "at_the_same_sites_in_the_perfect_film": 0.9}, "number_over_+0.8_eV": {"here": 0, "at_the_same_sites_in_the_perfect_film": 1}}, "rough_addition_to_the_shifts_beside_the_defect_if_it_were_alone,_with_no_background_or_free_carriers,_as_a_point_charge_in_the_film's_calculated_static_permittivity_eV": -0.17, "mean_seconds_for_one_hole_on_16_vCPUs,_with_the_last_two_starting_from_r²SCAN's_orbitals": {"the start in PBEsol": 276, "r²SCAN": 423, "LAK": 565, "HSE06": 2910}, "run_times": ["r²SCAN ground state, with core levels and field gradients, in VASP, 2 runs (177 to 178 atoms): 475 to 793 s each on 16 vCPUs (AMD EPYC).", "single points with a core hole in r²SCAN, then LAK, then HSE06, in VASP, 2 runs (178 atoms): 3,992 to 4,361 s each on 16 vCPUs (AMD EPYC, Intel Xeon).", "LAK ground state, with core levels and field gradients, in VASP (178 atoms): 979 s on 16 vCPUs (AMD EPYC).", "HSE06 ground state, with core levels and field gradients, in VASP (178 atoms): 3,193 s on 16 vCPUs (Intel Xeon)."]}